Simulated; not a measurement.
{"material": "amorphous HfSiO₄", "defect": "Ti in place of Hf", "method": "These results are calculated by density functional theory, in the hybrid HSE06 unless a key names another functional. The film is modelled by 6 periodic cells, with no surface, which were chosen from 8 for a low energy, a wide gap and few dangling bonds. First the learned potential PET-MAD-S 1.6 quenched them from the melt at about 70 K/ps, with springs to keep hot anions from pairing. r²SCAN then aged each by keeping whichever of over 100 local disturbances lowered it, and r²SCAN+rVV10 relaxed it to zero stress. Plain r²SCAN then relaxed its atoms once more. Each site is a random Hf atom of a cell. The film only relaxes about the defect, and isn't melted or annealed with it, so an impurity that was there during growth may be bonded otherwise. Our plane-wave PAW DFT code relaxed each charge at fixed volume and spin, first in r²SCAN (500 eV) from distorted starts and from the neighbouring charges' structures, and then in HSE06 (450 eV) from the best of those, at Γ. Spin–orbit coupling and zero-point motion are left out. Charged cells have Kumagai and Oba's correction, and vertical levels that of Gake et al., both in our own code, with the film's dielectric constants from perturbation theory in r²SCAN, at Γ in one to three of its cells.", "known_error": "In our tests, mostly on vacancies, H and main-group guests in oxides and nitrides, a site's thermodynamic level in HSE06 moved by 0.05 eV in VASP at the same structures (root mean square), by 0.2 in a cell four times as large, and by 0.2 with 60% more starts, which moved a mean of six sites by 0.1. Most hardly moved, and a few by 1 eV or more. Those starts moved HSE06's vertical levels by 0.4 eV, and formation energies in both HSE06 and r²SCAN by 0.2, apart from two sites in Si₃N₄. Where we compared them, HSE06's gaps of such cells lay from about 1.5 eV under measured ones (SiO₂ and AlN) to about 1 over (Nb₂O₅), so whether a level near an edge is in a real film's gap isn't settled.", "check_against_measurements": "In HSE06, eleven vertical levels in amorphous oxides were 0.9 eV from measured absorption, photoemission and detrapping energies (root mean square), which misses our bar of 0.6, though an absorption also has the attraction that these leave out. The error in a change was 1.2 eV, against 2.1 for predicting none. HSE06's thermodynamic levels in two silicate glasses failed against redox potentials in melts: under 80% of pairs were in order, and changes were worse than predicting none. A melt compensates each charge and these cells don't, and the errors follow the defect's charge, by about 1 eV for each unit.", "definitions": "A level is the Fermi level at which two relaxed charges are equal in energy, whatever barrier lies between them. A vertical level keeps the atoms of its first charge, and has no attraction between electron and hole. Each method's edges are its own highest filled and lowest empty levels of the same cell with nothing added. They can be tail states, and they and the film's own traps can lie on the miscoordinated atoms that a fast quench leaves. U is the level at which a charge gains an electron less that at which it loses one. It is given only at sites where every carrier is on or beside the defect, and the spin on the Ti changes in both steps with no bond between anions made or broken, so its mean needn't be the difference of the mean levels. A carrier counts as spread if under about half of it lies in a sphere of 15 atoms' volume. So small a cell can't hold a shallow, hydrogen-like state. A state with no unpaired electron is spin-restricted. Each method has its own state of each charge, which is the lowest that it found, except that one with a spread carrier has to be 0.7 eV lower to count, and one with a carrier trapped elsewhere 0.5 eV. Charges that weren't tried can be lower, as the film itself can trap further carriers. A bond is any contact within 0.45 Å of the covalent radii's sum that no third atom bridges at over 80°. Formation energies have the Fermi level at the method's own valence edge, and exchange atoms with ω-Ti and hcp Hf. They leave out what the glass itself gained, where undoing the defect shows a gain. If the Ti held all the change, its formal valence would be the charge plus 4. An atom's spin or share is that in its Voronoi cell.", "charges_tried": ["+1", "0", "−1", "−2"], "site": "6 of 6", "place_angstrom": [7.96, 3.81, 1.02], "bonds_of_the_Hf_that_was_there_in_r2scan": "O at 1.94, O at 1.99, O at 2.08, O at 2.08, O at 2.17, O at 2.33 Å", "the_host_cells_atoms_by_number_of_bonds_in_r2scan": {"Hf": {"5": 3, "6": 12, "7": 3}, "O": {"2": 36, "3": 36}, "Si": {"4": 18}}, "structure_before_relaxing_made_from_the_r2scan_host": {"lattice_angstrom": [[11.503, -0.005, 0.246], [-0.005, 11.708, -0.087], [0.246, -0.087, 11.244]], "positions_angstrom": {"Hf1": [4.73, 9.12, 5.4], "Hf2": [11.22, 11.03, 1.56], "Hf3": [3.26, 10.63, 8.06], "Hf4": [6.1, 2.56, 10.02], "Hf5": [11.15, 4.14, 5.41], "Hf6": [0.31, 0.24, 9.45], "Hf7": [7.0, 9.18, 3.42], "Hf8": [5.01, 0.48, 4.88], "Hf9": [8.44, 10.36, 5.98], "Hf10": [10.75, 2.57, 1.66], "Hf11": [3.76, 6.9, 3.51], "Hf12": [0.2, 5.58, 2.58], "Hf13": [6.19, 4.19, 4.73], "Hf14": [1.15, 3.53, 7.86], "Hf15": [9.31, 4.44, 9.1], "Hf16": [8.78, 1.14, 3.91], "Hf17": [2.84, 3.65, 4.81], "O18": [5.08, 11.12, 8.54], "O19": [7.39, 2.62, 5.31], "O20": [8.07, 10.08, 10.47], "O21": [9.92, 3.2, 11.4], "O22": [4.56, 1.51, 2.3], "O23": [4.51, 2.45, 4.93], "O24": [8.38, 10.76, 4.04], "O25": [1.13, 10.72, 4.95], "O26": [1.14, 11.14, 7.56], "O27": [5.47, 7.88, 3.83], "O28": [8.85, 7.53, 6.06], "O29": [4.18, 7.17, 1.52], "O30": [2.45, 2.82, 10.64], "O31": [10.13, 10.99, 9.15], "O32": [10.37, 10.15, 6.42], "O33": [10.85, 6.95, 7.58], "O34": [1.98, 6.53, 2.33], "O35": [0.61, 4.25, 0.92], "O36": [5.68, 4.45, 6.58], "O37": [0.27, 2.0, 8.65], "O38": [9.81, 2.66, 5.28], "O39": [4.0, 8.75, 7.37], "O40": [4.64, 1.43, 10.72], "O41": [2.02, 6.72, 7.61], "O42": [6.63, 2.12, 0.71], "O43": [2.31, 2.56, 3.18], "O44": [0.53, 8.11, 9.31], "O45": [8.84, 2.58, 2.45], "O46": [6.76, 9.24, 5.72], "O47": [8.51, 5.93, 8.13], "O48": [2.34, 0.88, 1.07], "O49": [6.34, 3.58, 2.67], "O50": [1.36, 5.11, 4.4], "O51": [9.48, 10.23, 1.32], "O52": [10.56, 0.79, 2.93], "O53": [6.78, 1.02, 3.3], "O54": [6.97, 9.44, 1.51], "O55": [10.72, 6.71, 1.57], "O56": [3.85, 10.98, 6.02], "O57": [3.78, 7.14, 5.62], "O58": [7.65, 5.52, 4.67], "O59": [10.01, 5.72, 10.44], "O60": [7.64, 3.94, 10.27], "O61": [2.98, 5.41, 11.24], "O62": [4.44, 6.16, 8.07], "O63": [8.8, 0.68, 6.1], "O64": [1.87, 8.01, 0.22], "O65": [6.29, 0.24, 6.39], "O66": [1.07, 8.8, 6.71], "O67": [2.98, 0.01, 3.55], "O68": [2.47, 0.39, 9.62], "O69": [3.12, 4.03, 7.05], "O70": [11.27, 0.98, 0.4], "O71": [0.74, 10.19, 10.8], "O72": [3.01, 9.03, 3.99], "O73": [6.84, 1.36, 8.74], "O74": [4.89, 3.74, 9.03], "O75": [7.73, 10.74, 7.99], "O76": [4.26, 5.01, 4.05], "O77": [1.16, 2.95, 5.82], "O78": [8.34, 5.67, 1.42], "O79": [8.46, 7.83, 3.58], "O80": [10.28, 5.95, 4.47], "O81": [1.17, 4.69, 9.47], "O82": [10.96, 4.36, 7.49], "O83": [5.42, 10.47, 3.91], "O84": [8.8, 7.98, 0.19], "O85": [8.98, 8.61, 8.41], "O86": [11.08, 3.72, 3.33], "O87": [8.7, 2.96, 7.78], "O88": [1.09, 10.15, 2.43], "O89": [2.82, 9.36, 9.46], "Si90": [2.98, 1.28, 2.51], "Si91": [8.6, 2.3, 6.36], "Si92": [3.53, 7.18, 7.22], "Si93": [1.56, 8.88, 10.3], "Si94": [0.46, 10.25, 6.33], "Si95": [6.07, 2.03, 2.23], "Si96": [6.41, 0.03, 7.99], "Si97": [2.75, 6.85, 0.89], "Si98": [9.26, 7.24, 7.6], "Si99": [3.07, 1.34, 10.81], "Si100": [0.71, 7.64, 7.78], "Si101": [1.84, 4.31, 10.87], "Si102": [9.43, 6.55, 0.59], "Si103": [4.55, 4.57, 7.71], "Si104": [8.79, 6.67, 4.64], "Si105": [8.82, 10.08, 9.07], "Si106": [8.27, 9.43, 0.6], "Si107": [2.06, 10.32, 3.7], "Ti108": [7.96, 3.81, 1.02]}}, "gap_in_hse06_ev": 5.85, "gap_in_r2scan_ev": 4.68, "levels": [{"charges": "+1/0", "above_valence_edge_in_hse06_ev": 0.73, "below_conduction_edge_in_hse06_ev": 5.13, "above_valence_edge_in_r2scan_ev": 0.12, "notes_on_hse06": ["Here a carrier lies mainly on the film's atoms beyond the defect's first neighbours at charge +1, in a trap that the film has anyway or that the defect made."]}, {"charges": "0/−1", "above_valence_edge_in_hse06_ev": 4.23, "below_conduction_edge_in_hse06_ev": 1.62, "above_valence_edge_in_r2scan_ev": 3.62}, {"charges": "−1/−2", "above_valence_edge_in_hse06_ev": 5.75, "below_conduction_edge_in_hse06_ev": 0.11, "above_valence_edge_in_r2scan_ev": 4.7}], "vertical_levels": [{"from_charge": "0", "to_charge": "−1", "above_valence_edge_in_hse06_ev": 5.68, "below_conduction_edge_in_hse06_ev": 0.18}, {"from_charge": "−1", "to_charge": "0", "above_valence_edge_in_hse06_ev": 2.78, "below_conduction_edge_in_hse06_ev": 3.07}, {"from_charge": "−2", "to_charge": "−1", "above_valence_edge_in_hse06_ev": 4.46, "below_conduction_edge_in_hse06_ev": 1.39}], "u_by_charge_in_hse06_ev": {"−1": 1.51}, "states_in_hse06": [{"charge": "+1", "unpaired_electrons": 1, "carriers": "some trapped elsewhere in the film", "lowest_of_the_charges_tried_at_fermi_levels": "below 0.73 eV", "formation_energy_in_r2scan_ev": 0.74, "correction_included_in_hse06_ev": -0.01, "bonds_of_the_added_Ti": "O at 1.79, O at 1.88, O at 1.90, O at 1.95, O at 2.02, O at 2.53 Å", "atoms_with_most_spin": [{"atom": "O59", "spin": 0.51, "from_the_added_atom_angstrom": 3.3, "bonds": "Si at 1.66, Hf at 2.09 Å"}, {"atom": "O47", "spin": 0.44, "from_the_added_atom_angstrom": 4.2, "bonds": "Si at 1.64, Hf at 2.11 Å"}], "other_minima": [{"uncorrected_energy_over_this_in_hse06_ev": 0.75, "unpaired_electrons": 1, "carriers": "on or beside the defect"}], "unpaired_electrons_tried_in_either_method": [1], "starts": {"HSE06": 3, "r²SCAN": 9}, "largest_force_ev_per_angstrom": 0.016, "relaxed_positions_of_atoms_that_moved_over_0.15_angstrom": {"Hf14": [1.25, 3.42, 7.94], "Hf15": [9.77, 4.01, 9.28], "O26": [1.06, 11.27, 7.51], "O28": [8.7, 7.03, 6.32], "O30": [2.4, 2.95, 10.32], "O37": [-0.04, 2.11, 8.77], "O40": [4.61, 1.57, 10.65], "O47": [8.84, 5.79, 8.63], "O48": [2.3, 1.14, 0.98], "O51": [9.5, 10.03, 1.32], "O55": [10.52, 6.47, 1.61], "O58": [7.67, 5.42, 4.54], "O60": [7.88, 3.71, 10.27], "O61": [2.78, 5.52, 11.12], "O66": [1.12, 8.91, 6.81], "O68": [2.4, 0.51, 9.54], "O74": [5.08, 3.88, 9.06], "O78": [8.18, 5.36, 1.26], "O79": [8.55, 7.83, 3.84], "O81": [0.82, 4.66, 9.5], "O82": [11.1, 4.31, 7.52], "O84": [8.57, 7.81, 0.3], "Si98": [9.35, 7.09, 7.78], "Si99": [3.04, 1.48, 10.7], "Si101": [1.71, 4.36, 10.81], "Si102": [9.25, 6.41, 0.63], "Si104": [8.81, 6.54, 4.76], "Ti108": [8.06, 3.62, 0.87]}}, {"charge": "0", "unpaired_electrons": 0, "lowest_of_the_charges_tried_at_fermi_levels": "above 0.73 eV and below 4.23 eV", "formation_energy_in_r2scan_ev": 0.86, "bonds_of_the_added_Ti": "O at 1.78, O at 1.79, O at 1.96, O at 1.97, O at 2.02 Å", "unpaired_electrons_tried_in_either_method": [0], "starts": {"HSE06": 1, "r²SCAN": 9}, "largest_force_ev_per_angstrom": 0.042, "relaxed_positions_of_atoms_that_moved_over_0.15_angstrom": {"O42": [6.66, 2.27, 0.73], "O49": [6.24, 3.61, 2.79], "O51": [9.55, 10.03, 1.28], "O78": [8.35, 5.34, 1.31], "O84": [8.6, 7.79, 0.28], "Si102": [9.37, 6.4, 0.56], "Ti108": [8.13, 3.64, 0.82]}}, {"charge": "−1", "unpaired_electrons": 1, "carriers": "on or beside the defect", "lowest_of_the_charges_tried_at_fermi_levels": "above 4.23 eV and below 5.75 eV", "formation_energy_in_r2scan_ev": 4.48, "correction_included_in_hse06_ev": 0.32, "bonds_of_the_added_Ti": "O at 1.84, O at 2.00, O at 2.02, O at 2.09, O at 2.13, O at 2.40 Å", "atoms_with_most_spin": [{"atom": "Ti108", "spin": 0.84}], "unpaired_electrons_tried_in_either_method": [1], "starts": {"HSE06": 1, "r²SCAN": 8}, "largest_force_ev_per_angstrom": 0.021, "relaxed_positions_of_atoms_that_moved_over_0.15_angstrom": {"Hf10": [10.59, 2.62, 1.51], "Hf15": [9.19, 4.35, 9.34], "O21": [9.75, 3.14, 11.17], "O28": [8.88, 7.35, 6.13], "O30": [2.42, 2.8, 10.79], "O33": [10.8, 6.9, 7.77], "O35": [0.46, 4.31, 0.79], "O44": [0.64, 8.21, 9.27], "O47": [8.46, 5.89, 8.3], "O60": [7.48, 4.04, 10.32], "O66": [0.93, 8.71, 6.6], "O77": [1.21, 2.87, 5.71], "O78": [8.4, 5.51, 1.46], "O81": [1.25, 4.6, 9.38], "O82": [11.07, 4.38, 7.29], "O84": [8.66, 7.88, 0.27], "O89": [2.95, 9.44, 9.55]}}, {"charge": "−2", "unpaired_electrons": 0, "carriers": "on or beside the defect", "lowest_of_the_charges_tried_at_fermi_levels": "above 5.75 eV", "formation_energy_in_r2scan_ev": 9.18, "correction_included_in_hse06_ev": 0.98, "bonds_of_the_added_Ti": "O at 1.84, O at 2.00, O at 2.00, O at 2.14, O at 2.19, O at 2.69 Å", "other_minima": [{"uncorrected_energy_over_this_in_hse06_ev": 0.12, "unpaired_electrons": 2, "carriers": "some trapped elsewhere in the film"}], "unpaired_electrons_tried_in_either_method": [0, 2], "starts": {"HSE06": 2, "r²SCAN": 14}, "largest_force_ev_per_angstrom": 0.023, "relaxed_positions_of_atoms_that_moved_over_0.15_angstrom": {"Hf10": [10.54, 2.68, 1.5], "Hf15": [9.24, 4.32, 9.32], "O21": [9.85, 3.06, 10.94], "O33": [10.82, 6.92, 7.73], "O35": [0.46, 4.35, 0.8], "O37": [0.36, 1.93, 8.48], "O43": [2.42, 2.59, 3.08], "O44": [0.65, 8.24, 9.23], "O45": [8.7, 2.45, 2.37], "O49": [6.22, 3.55, 2.8], "O66": [0.96, 8.71, 6.56], "O82": [11.06, 4.38, 7.3], "O84": [8.66, 7.9, 0.25], "O89": [2.97, 9.43, 9.55], "Ti108": [8.16, 3.75, 0.95]}}]}